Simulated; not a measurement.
{"formula": "BiSb3Te6", "space_group": "R3m", "property": "refractive index and optical absorption", "method": {"name": "r²SCAN+rVV10 by independent particles, moved to HSE06's gap, without excitons, local fields, phonons or spin–orbit coupling", "program": "dft", "known_error": "In our test on PbTe, whose gap spin–orbit coupling nearly closes, this method falsely made it a solar cell of 28% efficiency."}, "notes": ["Local fields would lower the index and the absorption most for light polarised perpendicular to its layers. In our tests on four layered semiconductors, that index less the one within the layers was 0.2 to 0.6 too high, so a large birefringence may be half the real one, and a small one many times too small or of the wrong sign. If p, d or f levels of Bi, Sb and Te form a band edge, spin–orbit coupling mixes them, which can brighten a weak or forbidden transition, though not one that parity forbids.", "The onsets share the error of HSE06's gap. In our tests on 56 compounds of Tl, Pb or Bi, HSE06 without spin–orbit coupling missed the measured gap by 0.5 eV on average, and was usually too wide.", "The remaining notes are on the crystal's structure and ground state.", "The ground state's two gaps alone don't show whether spin–orbit coupling has inverted the bands.", "Without spin–orbit coupling, the gap in r²SCAN+rVV10 of a compound of Pb, Bi or Po can be far wider than the real one, as it is in PbTe and Bi₂Te₃.", "With spin–orbit coupling a gap in r²SCAN+rVV10 is usually too narrow, unless the bands are inverted, so it needn't be nearer the real one than the gap without."], "caution": "Some of these results are doubtful; see the notes after them.", "values": {"refractive_index_at_long_wavelengths": 5.82, "electronic_permittivity": 33.9, "refractive_index_at_589_nm": 6.13, "refractive_index_at_589_nm_by_polarisation": {"across c": 5.51, "along c": 7.29}, "birefringence_at_long_wavelengths": 0.459, "birefringence_at_589_nm": 1.783, "abbe_number": null, "onset_of_direct_absorption_at_1_per_μm_eV": 0.72, "onset_above_band_gap_eV": 0.18, "onset_of_direct_absorption_at_10_per_μm_eV": 1.02, "direct_absorption_at_589_nm_per_μm": 120, "efficiency_of_an_ideal_solar_cell_0.5_μm_thick_by_direct_absorption_percent": 15.0}, "structure": {"cell": {"a": 4.31, "c": 62.267}, "sites": [["Bi", "3a", 0, 0, 0], ["Sb", "3a", 0, 0, 0.1034], ["Sb", "3a", 0, 0, 0.4999], ["Sb", "3a", 0, 0, 0.6017], ["Te", "3a", 0, 0, 0.1937], ["Te", "3a", 0, 0, 0.2999], ["Te", "3a", 0, 0, 0.4097], ["Te", "3a", 0, 0, 0.6949], ["Te", "3a", 0, 0, 0.8017], ["Te", "3a", 0, 0, 0.9081]], "relaxed_in": "r²SCAN+rVV10", "starting_structure": "a calculated one from the Materials Project"}, "ground_state": {"method": "r²SCAN+rVV10", "program": "dft", "energy_above_hull_meV_per_atom": 0, "magnetic_order": "none"}, "notes_on_the_results": {"notes": ["Spin–orbit coupling takes much of HSE06's gap, so this spectrum, which lacks it, may be far from the real one.", "Every transition is moved up by 0.15 eV, which makes the least direct gap 0.54 eV, as in HSE06. That is also its band gap.", "The transition across r²SCAN+rVV10's least direct gap, at Γ, is weak: its Kane energy 2|p|²/m is 0.57 eV, as a mean over polarisations (0.00 across c and 1.7 along c). The first transition at that point whose mean Kane energy is 1 eV or more lies 0.17 eV higher.", "The polarisations' onsets lie close together: their spread, from where one reaches 1 per μm to where all do, is 0.02 eV.", "Up to 8 eV, the mean ε₂, smoothed, has peaks of 64 at 2.1 eV and 5.9 at 7.4 eV.", "Light of 589 nm lies above the direct gap, so the index there is the real part of a complex one, which we haven't tested and which can change fast with the wavelength. The mean index doesn't rise from 656 nm to 486, where it is 6.88 and 3.62, so it has no Abbe number.", "Sunlight (AM1.5G) offers 65.5 mA/cm² above the band gap of 0.54 eV, of which a film 500 nm thick on a mirror, with no reflection at its front, absorbs 60.1. With only the radiative loss of a perfect absorber with that gap, a film's efficiency would be 15.0%.", "Spin–orbit coupling, which is left out, narrows the least direct gap by 0.38 eV, and may move the onsets by as much. A solar cell's efficiency could be far from this one.", "Spin–orbit coupling may invert these bands, which would make this spectrum's edge false."]}, "run_times": {"this_property": ["HSE06 single point with band energies (10 atoms, 49 k-points, bands at 3 k-points): 59 s on 16 vCPUs (AMD EPYC).", "r²SCAN+rVV10 single point with independent-particle optics, 2 runs (10 atoms, 121 k-points): 68 s (1 k-point for the optics, 14 empty bands) and 7.3 min (58 empty bands) on 4 vCPUs (AMD EPYC).", "Together these used 49 vCPU-minutes."]}}